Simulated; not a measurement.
{"formula": "Nb2C", "space_group": "Pnma", "property": "Seebeck coefficient against doping and temperature", "of": {"carriers": "holes"}, "method": {"name": "Boltzmann equation at a constant relaxation time, on HSE06's bands with spin–orbit coupling, as our own script fitted them to its levels and r²SCAN's", "program": "The DFT code and BoltzTraP2 26.3.1", "known_error": "In our tests on five undoped semimetals at 300 K, it had the wrong sign in two, and missed the measured coefficients by 8 to 79 μV/K, while it gave another, Fe₂VAl, a false gap of about 1 eV. In later tests with the DFT code on ScAs and WSi₂, whose bands overlap by over 1 eV, it had the right signs, and missed their small coefficients by up to 7 μV/K. Our only test on a doped crystal whose bands overlap by over 0.1 eV in r²SCAN was Cu₃SbSe₄, which is really a semiconductor, and there it missed measured coefficients by up to 370 μV/K."}, "notes": ["Each mass is that of one parabolic band with as many holes and the same conductivity or Seebeck coefficient. Those are of the holes alone, and count the undoped crystal's own among them.", "The values without an axis are for grains of all orientations side by side.", "While one sign of carrier conducts, the coefficient depends on how the relaxation time changes with energy, and not on its length. The second set of values has scattering in proportion to the density of states, which in doped crystals missed measurements by more, nearly always falling short, and sometimes had the wrong sign. Among undoped semimetals it had the measured sign in CoSi, NbP, NbAs, TaAs and ScAs, but on r²SCAN's bands not in Fe₂VAl.", "Doping only moves the Fermi level in the static crystal's bands, which is crude at 10²¹ per cm³. Phonon drag and polarons are left out, and whether the crystal can be so doped or so heated isn't calculated."], "caution": "Some of these results are doubtful; see the notes after them.", "structure": {"cell": {"a": 10.973, "b": 3.093, "c": 4.976}, "sites": [["Nb", "4c", 0.0461, 0.25, 0.246], ["Nb", "4c", 0.2033, 0.25, 0.7348], ["C", "4c", 0.3757, 0.25, 0.4902]], "relaxed_in": "r²SCAN", "starting_structure": "a calculated one from the Materials Project"}, "values": {"seebeck_coefficient_microvolt_per_K": null}, "ground_state": {"method": "r²SCAN", "program": "dft", "energy_above_hull_meV_per_atom": 0, "magnetic_order": "none"}, "notes_on_the_results": {"notes": ["The fit to HSE06's levels misses by more than our check allows. The interpolation misses further points by about 12 meV, which is more than our check allows. So the figures are only a guide, and aren't counted as this crystal's values.", "The bands are r²SCAN's, corrected by a fit to HSE06's own levels at 66 k-points. Near the edges the fit misses a point that is left out of it by about 79 meV, on average.", "The bands have an overlap of 0.86 eV, against an overlap of 0.67 eV in r²SCAN with spin–orbit coupling. A narrow gap or an overlap can change much with the method, and these results with it. HSE06 was made self-consistent on a thin k-mesh, which can widen a narrow gap by about 0.05 eV.", "Within 0.3 eV of their top, the valence bands have maxima at Γ (one valley).", "BoltzTraP2 interpolated the bands from 807 k-points that symmetry leaves distinct, and misses further points in and around the overlap by about 12 meV.", "If the real crystal has a gap, even HSE06 may leave it too narrow or closed, since the structure was relaxed without one, which can move the bonds that set it.", "The undoped crystal's own electrons and holes change the coefficient by 10 μV/K or more up to 10²¹ per cm³ at 300 K, up to 10²¹ at 600 K and up to 10²¹ at 900 K, and the second set's often at heavier doping and lower temperature too. Those values, of which some even have their sign reversed, hang on the overlap, and on giving electrons and holes the same relaxation time.", "The undoped values hang on the overlap, and the coefficient above all on the assumption that electrons and holes have the same relaxation time.", "No doping that was calculated gives the coefficient the carriers' own sign, so they have no power factor."]}, "run_times": {"this_property": ["r²SCAN+SOC single point with band energies, 14 runs (12 atoms, 324 k-points): from 16 s (bands at 20 k-points) to 57 s (bands at 87 k-points) on 16 vCPUs, summing to 6.9 min.", "Gaussian-process model of a hybrid's correction to the bands, 5 runs: 2 to 3 s each on 4 vCPUs, summing to 12 s.", "HSE06+SOC single point with band energies, 4 runs (12 atoms, 24 k-points, light settings): from 5.8 min (bands at 12 k-points) to 8.6 min (bands at 18 k-points) on 16 vCPUs (AMD EPYC), summing to 27 min.", "BoltzTraP2, band interpolation and Boltzmann transport (12 atoms, 15 bands, 807 irreducible k-points): 33 s on 4 vCPUs (Intel Xeon).", "BoltzTraP2, band interpolation and search for valleys (12 atoms, 15 bands, 807 irreducible k-points): 23 s on 4 vCPUs (Intel Xeon).", "Together these used 9.2 vCPU-hours."]}}